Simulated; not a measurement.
{"formula": "NaCr2Se4", "space_group": "P2/m", "property": "relaxed structure and formation energy", "method": {"name": "r²SCAN", "program": "dft", "known_error": "On magnetic metals in our tests, it missed measured formation enthalpies by 0.08 eV per atom and volumes by 2% on average. Its competing phases and elements may have used any of our builds. Put on one zero, their energies agreed within 0.13 meV per atom in nine of ten, but about one magnetic run in fifty ended in another state."}, "notes": ["A learned potential took the relaxation's first steps, and DFT finished it. No distortion of lower symmetry was looked for, except any that an order of spins or orbitals brings, so the crystal may be unstable against one.", "The hull is built from a list of measured and predicted phases of these elements, in the same method. Most of those were relaxed by a learned potential and then loosely by DFT, which in a few left the potential's cell as it was.", "In our tests the cohesive energies of 22 transition metals missed by 0.4 eV per atom on average, and a compound carries its elements' errors in proportion.", "The states at the Fermi level are averaged over about 0.1 eV.", "A label such as Cr1 counts that element's sites, in the structure's order.", "The formation energy is relative to bcc Na, antiferromagnetic bcc Cr and trigonal Se.", "Without a U, r²SCAN can turn an insulating sulfide or selenide with moments into a metal, as r²SCAN did GaV₄S₈ in our tests, though most such metals had no gap in HSE06 either.", "r²SCAN can give a metal moments that are too large, or that the real one lacks, and can choose the wrong order."], "caution": "Some of these results are doubtful; see the notes after them.", "structure": {"cell": {"a": 6.167, "b": 3.608, "c": 7.181, "beta": 90.39}, "sites": [["Na", "1a", 0, 0, 0], ["Cr", "1c", 0, 0, 0.5], ["Cr", "1h", 0.5, 0.5, 0.5], ["Se", "2m", 0.3373, 0, 0.7012], ["Se", "2n", 0.1644, 0.5, 0.2991]], "relaxed_in": "r²SCAN", "before_relaxation": {"source": "a calculated one from the Alexandria database", "space_group": "P2/m", "cell": {"a": 6.196, "b": 3.627, "c": 7.242, "beta": 90.38}, "sites": [["Na", "1a", 0, 0, 0], ["Cr", "1c", 0, 0, 0.5], ["Cr", "1h", 0.5, 0.5, 0.5], ["Se", "2m", 0.3375, 0, 0.6975], ["Se", "2n", 0.1644, 0.5, 0.3022]]}}, "values": {"formation_energy_eV_per_atom": -0.914, "energy_above_hull_meV_per_atom": 16, "cohesive_energy_eV_per_atom": 3.51, "band_gap_eV": 0.0, "states_at_fermi_level_per_eV_per_atom": 0.34, "unenhanced_sommerfeld_coefficient_mJ_per_K2_per_mol_of_atoms": 0.81, "density_g_per_cm3": 4.6, "volume_Å3_per_atom": 22.82, "magnetic_order": "ferromagnetic", "kind_of_order_is_decided_in_this_method": false, "net_moment_μB_per_formula_unit": 5.29, "dimensions_of_bonding": 3, "is_polar": false, "nearest_neighbours_Å": {"Cr–Se": 2.51, "Na–Se": 2.98}, "neighbours": {"Na": "6 Se (4 at 2.98 and 2 at 3.00 Å)", "Cr1": "6 Se (2 at 2.52 and 4 at 2.53 Å) [CrSe₆ octahedron]", "Cr2": "6 Se (2 at 2.51 and 4 at 2.52 Å) [CrSe₆ octahedron]", "Se1": "3 Cr at 2.52 Å and 1 Na at 3.00 Å", "Se2": "3 Cr (1 at 2.51 and 2 at 2.53 Å) and 2 Na at 2.98 Å"}, "shortest_distances_of_other_pairs_Å": {"Cr–Cr": 3.57, "Na–Cr": 3.59, "Na–Na": 3.61}, "lowest_mixture_of_other_formulas": [{"formula": "NaCrSe2", "space_group": "R-3m", "share_of_atoms": 0.571, "formation_energy_eV_per_atom": -1.105, "structure_is_from": "the Materials Project"}, {"formula": "Cr2Se3", "space_group": "R-3", "share_of_atoms": 0.357, "formation_energy_eV_per_atom": -0.834, "structure_is_from": "the Materials Project"}, {"formula": "Se", "share_of_atoms": 0.071}], "energy_above_that_mixture_meV_per_atom": 16}, "notes_on_the_results": {"notes": ["Through its 6 Se, Na shares faces with 2 Cr, edges with 2 Na, and corners with 12 Cr. Through its 6 Se, Cr1 shares faces with 2 Na, edges with 6 Cr, and corners with 4 Na. Through its 6 Se, Cr2 shares edges with 6 Cr, and corners with 8 Na.", "Another structure of this formula, one built by analogy with a form of NaV₂Se₄, in space group Pm, lies 6 meV per atom above the crystal.", "The magnetic order is undecided, since the lowest states are too close to rank with confidence."]}, "run_times": {"relaxation_and_ground_state": ["The learned potential PET-OMat, first guess at the structure, which DFT may not use (7 atoms): 10 s on 4 vCPUs (AMD EPYC).", "r²SCAN single point, 2 runs (7 atoms): 19 s (280 k-points, light settings) and 23 s (60 k-points, spin-polarised) on 4 vCPUs (Intel Xeon).", "r²SCAN single point, 26 runs (spin-polarised): from 9 s (14 atoms, 140 k-points, light settings) to 2.7 min (28 atoms, 144 k-points) on 16 vCPUs (Intel Xeon), summing to 14 min.", "r²SCAN relaxation, 6 runs (spin-polarised): from 20 s (7 atoms, 240 k-points, 5 steps) to 79 s (28 atoms, 64 k-points, 6 steps) on 16 vCPUs (Intel Xeon), summing to 5.2 min.", "r²SCAN single point with band energies (7 atoms, 576 k-points, bands at 384 k-points, spin-polarised): 39 s on 16 vCPUs (Intel Xeon).", "Together these used 5.4 vCPU-hours."]}}